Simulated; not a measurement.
{"formula": "Ba4Pt", "space_group": "Pm-3m", "property": "relaxed structure and formation energy", "method": {"name": "r²SCAN", "program": "our DFT code", "known_error": "On alloys and other crystals with few anions or none in our tests, it missed measured formation enthalpies by 0.05 eV per atom and volumes by 1.5% on average. Its competing phases and elements may have used any of our builds. Put on one zero, their energies agreed within 0.13 meV per atom in nine of ten, but about one magnetic run in fifty ended in another state."}, "notes": ["A learned potential took the relaxation's first steps, and DFT finished it. No distortion of lower symmetry was looked for, except any that an order of spins or orbitals brings, so the crystal may be unstable against one.", "The values with spin–orbit coupling rest on a further run, with no atom moved. All the others leave it out. In our tests on six compounds, our DFT code and VASP differed by 0.01 eV per atom on average in the coupling's effect on the formation energy.", "The hull is built from a list of measured and predicted phases of these elements, in the same method. Most of those were relaxed by a learned potential and then loosely by DFT, which in a few left the potential's cell as it was.", "In our tests the cohesive energies of 22 transition metals missed by 0.4 eV per atom on average, and a compound carries its elements' errors in proportion.", "The states at the Fermi level are averaged over about 0.1 eV.", "A label such as Ba1 counts that element's sites, in the structure's order.", "The formation energy is relative to bcc Ba and fcc Pt."], "structure": {"cell": {"a": 6.376}, "sites": [["Ba", "1a", 0, 0, 0], ["Ba", "3c", 0, 0.5, 0.5], ["Pt", "1b", 0.5, 0.5, 0.5]], "relaxed_in": "r²SCAN", "before_relaxation": {"source": "a calculated one from the Alexandria database", "space_group": "Pm-3m", "cell": {"a": 6.402}, "sites": [["Ba", "1a", 0, 0, 0], ["Ba", "3c", 0, 0.5, 0.5], ["Pt", "1b", 0.5, 0.5, 0.5]]}}, "values": {"formation_energy_eV_per_atom": -0.419, "energy_above_hull_meV_per_atom": 44, "cohesive_energy_eV_per_atom": 3.18, "band_gap_eV": 0.0, "states_at_fermi_level_per_eV_per_atom": 0.85, "unenhanced_sommerfeld_coefficient_mJ_per_K2_per_mol_of_atoms": 2.0, "density_g_per_cm3": 4.77, "volume_Å3_per_atom": 51.85, "magnetic_order": "none", "formation_energy_with_spin_orbit_eV_per_atom": -0.39, "band_gap_with_spin_orbit_eV": 0.0, "states_at_fermi_level_with_spin_orbit_per_eV_per_atom": 0.87, "dimensions_of_bonding": 3, "is_polar": false, "nearest_neighbours_Å": {"Ba–Pt": 3.19, "Ba–Ba": 4.51}, "neighbours": {"Ba1": "12 Ba at 4.51 Å [cuboctahedron]", "Ba2": "2 Pt at 3.19 Å (180° apart) and 12 Ba at 4.51 Å", "Pt": "6 Ba at 3.19 Å [octahedron]"}, "lowest_mixture_of_other_formulas": [{"formula": "Ba3Pt", "space_group": "R-3", "share_of_atoms": 0.8, "formation_energy_eV_per_atom": -0.579, "structure_is_from": "our own calculations"}, {"formula": "Ba", "share_of_atoms": 0.2}], "energy_above_that_mixture_meV_per_atom": 44}, "notes_on_the_results": {"notes": ["Another structure of this formula, one from OQMD in space group P2/m, lies 44 meV per atom below the crystal. That structure has a formation energy of −0.463 eV per atom and 54.3 Å³ per atom, and is listed with 5 atoms in its primitive cell. On its own mesh of k-points, that structure's gap is zero in r²SCAN.", "No lower state came from starting with parallel or opposed spins."]}, "run_times": {"relaxation_and_ground_state": ["The learned potential PET-MAD, first guess at the structure, which DFT may not use (5 atoms): 12 s on 4 vCPUs (AMD EPYC).", "Our DFT code, r²SCAN single point, 6 runs: from 4 s (5 atoms, 128 k-points, light settings) to 54 s (10 atoms, 64 k-points, spin-polarised, light settings) on 4 vCPUs, summing to 2.2 min.", "Our DFT code, r²SCAN relaxation, 2 runs (5 atoms, 4 steps): 11 s (500 k-points) and 13 s (256 k-points) on 4 vCPUs.", "Our DFT code, r²SCAN single point with band energies (5 atoms, 256 k-points, bands at 44 k-points): 12 s on 4 vCPUs (Intel Xeon).", "Our DFT code, r²SCAN single point with density of states (5 atoms, 5×5×5 k-mesh, 10×10×10 k-mesh for the density of states): 7 s on 4 vCPUs (AMD EPYC).", "Our DFT code, r²SCAN+SOC single point with density of states (5 atoms, 5×5×5 k-mesh, 10×10×10 k-mesh for the density of states): 12 s on 16 vCPUs (Intel Xeon).", "Together these used 16 vCPU-minutes."]}}